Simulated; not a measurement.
{"formula": "La2FeCoGe4", "space_group": "Amm2", "property": "magnetic ground state among collinear orders", "method": {"name": "r²SCAN", "program": "dft", "known_error": "On metals of V to Ni other than oxides and halides in our tests, it told rightly whether a magnet has a net moment or is an antiferromagnet in 82 of 96, made strong magnets' net moments 14% too large on average, and gave moments to 13 of 22 that have no magnetic order. Its competing phases and elements may have used any of our builds. Put on one zero, their energies agreed within 0.13 meV per atom in nine of ten, but about one magnetic run in fifty ended in another state."}, "notes": ["The moments are spins alone, and a site's is that within a sphere whose radius is about 0.4 of its atom's shortest bond.", "r²SCAN puts the magnetic metals Cr, Fe and Co too low in energy beside many of their compounds, so one that has been made can seem unstable, most of all where that element is among its competing phases.", "Plain r²SCAN's moments in the antiferromagnetic metals that we tested were about right where the measured ones are large, but 1 to 2 μB too high where those are about 2 μB or less. Plain r²SCAN also gives moments, small or large, to many metals that have no magnetic order."], "caution": "Some of these results are doubtful; see the notes after them.", "structure": {"cell": {"a": 4.275, "b": 4.394, "c": 16.832}, "sites": [["La", "2a", 0, 0, 0], ["La", "2b", 0.5, 0, 0.215], ["Fe", "2a", 0, 0, 0.7907], ["Co", "2b", 0.5, 0, 0.4228], ["Ge", "2a", 0, 0, 0.3604], ["Ge", "2a", 0, 0, 0.6497], ["Ge", "2b", 0.5, 0, 0.5596], ["Ge", "2b", 0.5, 0, 0.8609]], "relaxed_in": "r²SCAN", "starting_structure": "a calculated one from the Open Quantum Materials Database"}, "values": {"magnetic_order": "antiferromagnetic", "kind_of_order_is_decided_in_this_method": true, "net_moment_μB_per_formula_unit": 0.0, "site_moments_μB": {"Fe": [2.46, -2.46]}, "list_of_orders": [{"order": "spins opposed in all of the Fe–Fe pairs at 4.27 Å, none at 4.41 Å and half at 8.70 Å", "energy_meV_per_magnetic_atom": -82}, {"order": "the ground state's order (spins opposed in all of the Fe–Fe pairs at 4.27 Å, none at 4.41 Å and none at 8.70 Å)", "energy_meV_per_magnetic_atom": -81}, {"order": "spins opposed in all of the Fe–Fe pairs at 4.27 Å, none at 4.41 Å and all at 8.70 Å", "energy_meV_per_magnetic_atom": -75}, {"order": "spins opposed in all of the Fe–Fe pairs at 4.27 Å, all at 4.41 Å and half at 8.70 Å", "energy_meV_per_magnetic_atom": -19.8}, {"order": "parallel spins", "energy_meV_per_magnetic_atom": 0}]}, "ground_state": {"method": "r²SCAN", "program": "dft", "energy_above_hull_meV_per_atom": 49}, "notes_on_the_results": {"notes": ["By their coarse meshes of k-points, the list's energies can be several meV off.", "Spins are opposed in all of the Fe–Fe pairs at 4.28 Å and in none at 4.39 Å. The spins form alternating (100) layers, 4.3 Å apart.", "This is the lowest state found from eight collinear starts. The list's distances and energies, per Fe, are from rougher runs with fewer k-points, on the structure relaxed from parallel spins. With the two compared states relaxed and with the full k-points, this state lies 86 meV per Fe below the state whose large Fe spins are parallel. The order that is lowest in the list ends 0.5 meV per Fe above this one. The list leaves out further states, from −16.6 up."]}}